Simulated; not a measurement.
{"formula": "YBiO2F2", "space_group": "P-4m2", "property": "band gap under pressure", "method": {"name": "r²SCAN, from cells of slightly less and more volume with the shape and atoms relaxed, at 0 K", "program": "dft", "known_error": "In our tests of r²SCAN on nine mostly stiff crystals without moments, the gap's dE/d ln V was on average 1.0 eV from the measured one and its dE/dP 7 meV per GPa, though a soft crystal's error per GPa can be many times that."}, "notes": ["The slopes leave out spin–orbit coupling, which can change them.", "The remaining notes are on the crystal's structure and ground state.", "With spin–orbit coupling a gap in r²SCAN is usually too narrow, so it needn't be nearer the real one than the gap without."], "structure": {"cell": {"a": 3.885, "c": 5.583}, "sites": [["Y", "1a", 0, 0, 0], ["Bi", "1c", 0.5, 0.5, 0.5], ["O", "2g", 0, 0.5, 0.2565], ["F", "2g", 0, 0.5, 0.7847]], "relaxed_in": "r²SCAN", "starting_structure": "a calculated one from the Materials Project"}, "values": {"gap_slope_with_pressure_meV_per_GPa": 25.1, "gap_slope_with_log_volume_eV": -3.31, "least_direct_gap_slope_with_log_volume_eV": -3.1, "hydrostatic_bulk_modulus_GPa": 132}, "ground_state": {"method": "r²SCAN", "program": "dft", "energy_above_hull_meV_per_atom": 100, "band_gap_eV": 2.59, "band_gap_with_spin_orbit_eV": 2.09, "magnetic_order": "none"}, "notes_on_the_results": {"notes": ["With 2% less and more volume (steps of 0.02 in ln V), and the shape and atoms relaxed, the pressure changes by +2.78 and −2.50 GPa, which is a bulk modulus of 132 GPa. Each 1% of volume changes a by 0.31% and c by 0.38%.", "The r²SCAN gap changes by +63 meV when squeezed and by −69 meV when stretched, so dE/d ln V is −3.31 eV and dE/dP is 25.1 meV per GPa.", "The least direct gap changes by +60 meV when squeezed and by −65 meV when stretched, so its dE/d ln V is −3.10 eV and its dE/dP is 23.5 meV per GPa.", "The remaining notes are on the crystal's structure and ground state.", "Without spin–orbit coupling, a wide gap in r²SCAN of an oxide of Bi is typically within about 10% of the measured edge of absorption."]}, "run_times": {"this_property": ["r²SCAN relaxation in a fixed cell, 5 runs (6 atoms, 490 k-points): from 14 s (1 step) to 30 s (4 steps) on 4 vCPUs (Intel Xeon), summing to 1.9 min.", "r²SCAN single point with band energies, 3 runs (6 atoms, bands at 46 k-points): from 8 s (100 k-points) to 9 s (96 k-points) on 4 vCPUs (Intel Xeon), summing to 26 s.", "Together these used 9.1 vCPU-minutes."]}}